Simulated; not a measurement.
{"formula": "Cu3NiCr8S16", "space_group": "R3m", "property": "electric field gradients and quadrupole couplings", "method": {"name": "r²SCAN", "program": "dft", "known_error": "In our tests on 74 crystals, none a known magnet or with a U, 83 quadrupole couplings lay typically 10% from the measured ones, but small ones can be far off, and in four salts with nearly degenerate d orbitals Fe's Mössbauer splittings were mostly 1.6 to 3 times too large."}, "notes": ["The gradients are those of the magnetic state, whose order, uneven filling of the orbitals or slight distortion can give a site a gradient or an asymmetry that the structure's symmetry forbids. An NQR line leaves out the hyperfine field of that order, which would split it.", "The remaining notes are on the crystal's structure and ground state.", "Without a U, r²SCAN can turn an insulating sulfide or selenide with moments into a metal, as r²SCAN did GaV₄S₈ in our tests, though most such metals had no gap in HSE06 either.", "r²SCAN can give a metal moments that are too large, or that the real one lacks, and can choose the wrong order."], "caution": "Some of these results are doubtful; see the notes after them.", "values": {"sites": null}, "structure": {"cell": {"a": 6.949, "c": 34.074}, "sites": [["Cu", "3a", 0, 0, 0], ["Cu", "3a", 0, 0, 0.125], ["Cu", "3a", 0, 0, 0.4999], ["Ni", "3a", 0, 0, 0.625], ["Cr", "3a", 0, 0, 0.313], ["Cr", "3a", 0, 0, 0.8125], ["Cr", "9b", 0.1661, 0.8339, 0.3957], ["Cr", "9b", 0.1658, 0.8342, 0.8957], ["S", "3a", 0, 0, 0.1913], ["S", "3a", 0, 0, 0.4337], ["S", "3a", 0, 0, 0.6902], ["S", "3a", 0, 0, 0.9338], ["S", "9b", 0.1568, 0.8432, 0.7694], ["S", "9b", 0.1587, 0.8413, 0.2699], ["S", "9b", 0.1765, 0.8235, 0.5221], ["S", "9b", 0.1766, 0.8234, 0.0219]], "relaxed_in": "r²SCAN", "starting_structure": "a calculated one from the Materials Project"}, "ground_state": {"method": "r²SCAN", "program": "dft", "energy_above_hull_meV_per_atom": 2, "magnetic_order": "ferrimagnetic"}, "notes_on_the_results": {"notes": ["The gradients are for atoms at rest. Vzz is the tensor's principal value of largest size, in 10²¹ V/m², and η its asymmetry. C_Q is the size of eQVzz/h, for ⁶³Cu, which has spin 3/2 and Q = −220 mb (Stone, IAEA, INDC(NDS)-0833, 2021). A site's number counts its element's sites in the structure's order. None is given as a value, since a gradient at Cu didn't settle.", "At Cu1, Vzz = −0.39 along c (towards a neighbouring S) and η = 0, so ⁶³Cu has C_Q = 2.07 MHz and its NQR line at 1.04 MHz. A coarser mesh of k-points changes it by 9%.", "The gradient at Cu2 didn't settle, since its Vzz of about 0.00 changes by 0.15 on a coarser mesh of k-points.", "The gradient at Cu3 didn't settle, since its Vzz of about +0.34 changes by 0.10 on a coarser mesh of k-points.", "By Löwdin's projections, Cu1's d orbitals hold 9.67 electrons, and dxy + dx²−y² − (dxz + dyz)/2 − dz² is −0.01, with z along the axis of Vzz. These counts move charge from anions to cations, so they compare only between sites with like neighbours, and to about 0.03 electron. A positive imbalance makes Vzz more positive, but uneven p orbitals, which aren't counted, often outweigh it.", "Vzz at other sites: Ni −0.56, Cr1 −0.17, Cr2 −0.64, Cr3 +0.81, Cr4 −0.77, S1 +1.34, S2 +0.88, S3 +2.70, S4 +1.10, S5 +1.47, S6 +2.79, S7 +0.97, S8 +1.14.", "At another element's site that isn't called unsure, a coarser mesh of k-points may change the gradient by up to a quarter, or by 0.04 × 10²¹ V/m² where it is small."]}, "run_times": {"this_property": ["r²SCAN single point with electric field gradients, 2 runs (28 atoms, spin-polarised): 80 s (108 k-points) and 2.7 min (256 k-points) on 16 vCPUs (AMD EPYC).", "r²SCAN single point (28 atoms, 196 k-points, spin-polarised): 2.4 min on 16 vCPUs (AMD EPYC).", "Together these used 1.7 vCPU-hours."]}}